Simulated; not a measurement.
{"material": "amorphous SiO₂/largely crystalline HfO₂ with an oxide layer of 50% Ac and 50% Sn", "family": "dipole layers between amorphous silica and largely crystalline hafnia", "design": {"dopant": "Ac", "codopant": "Sn", "share": 50}, "added_cations_1e14_per_cm2": {"Ac": 3.63, "Sn": 3.63}, "method": "Learned potentials made this structure. NEP89 quenched the two films, and PET-MAD relaxed them, and then, with every mass set to 25 u, melted the middle of the stack at 5000 K, held it at 3200 K for 4.5 ps, cooled it to 1400 K in 9 ps and then to 100 K, and relaxed it. r²SCAN at 500 eV (PAW, Γ point, dipole correction) then relaxed it for up to 12 steps, towards 0.12 eV/Å. Atoms tagged 0 stayed where the potentials put them, and those tagged 2 moved as one body. The undoped stacks' and crystalline oxides' values were calculated beforehand in the DFT code, with the same PAW files. A threshold shift is the vacuum step of a blank, which is the same stack with a layer of HfO₂, less this stack's.", "check_against_measurements": "This method missed its check: for six elements, differences between mean shifts were 0.32 V off, where 0.25 was allowed and predicting no change gives 0.44. That supports a large change's direction, and not its size. The other quantities are unchecked. No measured shift was compared for Ac. No measured shift was compared for Sn.", "limits": "There is no silicon channel, gate metal or fixed charge, and the layer was put at the interface by hand. The potentials have no explicit long-range electrostatics. PET-MAD's energies favour large dipoles more than r²SCAN's do, so it probably exaggerates differences between layers. The slab's free faces can set its gap. The melt's height is fixed by an assumed volume for each oxide, which the added thickness mostly repeats.", "note": "This is one small glass. Its step scatters from glass to glass by 0.6 to 1.2 V, depending on the layer, so only the mean of many is a prediction. A state's shares are as the DFT code divides it among the atoms, and another division would give other shares.", "zero_of_the_shifts": "The blank only adds HfO₂ to HfO₂, which should shift nothing, yet its vacuum step lies 0.26 ± 0.05 V from that of the stack with no layer, for an unknown cause. So the zero of these shifts is unsure by about that much, and those from the blank were mostly more negative than the measured ones.", "threshold_shift_of_all_cells_V": {"mean": -0.503, "standard_error": 0.077, "cells": 111, "mean_from_the_stack_with_no_layer": -0.244}, "r2SCAN": {"vacuum_step_hafnia_less_silica_eV": -1.287, "slab_gap_eV": 3.722, "highest_filled_state_shares": {"O": 0.93, "Si": 0.0, "Hf": 0.02, "Sn": 0.01, "Ac": 0.03}, "lowest_empty_state_shares": {"O": 0.64, "Si": 0.02, "Hf": 0.02, "Sn": 0.26, "Ac": 0.05}, "threshold_shift_V": -0.619, "largest_force_left_eV_per_angstrom": 0.084, "dopants": {"Ac": {"effective_coordination_number": 5.49, "oxygen_bond_angstrom": 2.556, "share_of_its_oxygens_on_Si": 0.1, "share_of_its_oxygens_on_Hf": 0.6}, "Sn": {"effective_coordination_number": 4.84, "oxygen_bond_angstrom": 2.0, "share_of_its_oxygens_on_Si": 0.38, "share_of_its_oxygens_on_Hf": 0.25}}, "Si_O_Si_bridges": 45, "oxygens_on_one_Si": 6, "O_O_bonds": 0}, "structure_from_the_learned_potentials": {"cell_angstrom": [10.5, 10.5, 30.0], "elements": "O O O O O Si O Si O O O O Si O Si O Si O Si O O O O Si O Si Si Si O Si O O O Si O Si Si O Si Si O O Si O O Si O Si O O O O O O O Si Si O O O O Si O O O O O O Si O O Si O Hf O O O O Hf Hf O O Hf O O Hf O O Hf O Hf O O O O O Hf O Hf O O O O O O O Hf O O O Hf Hf Hf O O Hf O Hf Hf O O O Hf Hf Hf O O O O O O Hf Hf Hf O O Hf O O O O O O Hf O Sn Sn O Sn O Ac O Ac O Ac O O O O O O Sn O O Ac O", "tags": "0001011101010110011000000001011011100000001011011100110001011111101111011222212112112211212122221211222212212112211212122211112221121112111112121111111111111111111111", "positions_angstrom": [[1.98, 3.914, 8.098], [7.871, 2.614, 8.215], [5.545, 5.747, 6.719], [4.419, 7.688, 10.128], [4.013, 0.08, 6.139], [0.926, 1.026, 12.226], [3.655, 5.289, 10.507], [1.943, 6.907, 12.947], [9.98, 6.447, 5.338], [9.848, 0.826, 12.711], [4.756, 4.007, 8.487], [5.189, 3.362, 13.835], [0.583, 4.335, 8.827], [6.463, 9.247, 10.435], [3.523, 10.377, 12.122], [0.914, 9.46, 9.077], [7.845, 2.907, 6.6], [1.116, 5.572, 12.824], [1.998, 0.042, 9.654], [8.814, 4.104, 6.079], [8.344, 1.584, 5.765], [6.611, 7.559, 8.397], [1.002, 4.284, 5.684], [5.262, 9.753, 6.755], [1.362, 9.98, 6.563], [8.335, 0.04, 6.287], [10.143, 5.045, 6.178], [8.286, 1.057, 12.095], [5.351, 8.254, 6.132], [7.115, 6.125, 11.712], [8.531, 1.346, 10.506], [2.798, 0.661, 8.391], [9.699, 3.901, 12.554], [6.341, 9.121, 12.038], [1.951, 10.33, 12.791], [9.176, 7.733, 5.976], [5.084, 4.227, 6.918], [10.095, 8.07, 7.273], [2.203, 3.553, 6.509], [0.196, 9.522, 7.628], [6.27, 3.27, 6.35], [4.989, 9.603, 8.342], [6.218, 3.429, 12.573], [9.394, 0.018, 7.542], [7.351, 2.25, 12.689], [5.059, 4.565, 10.037], [2.123, 1.965, 6.204], [3.516, 6.793, 11.122], [7.484, 10.181, 12.551], [6.216, 5.721, 10.379], [6.756, 10.362, 6.627], [8.835, 9.25, 5.358], [4.568, 8.657, 15.767], [4.019, 1.378, 12.349], [10.26, 2.956, 9.0], [2.582, 0.539, 6.792], [6.294, 7.138, 6.849], [3.202, 10.003, 10.585], [7.734, 7.048, 6.168], [3.654, 6.623, 12.829], [8.428, 3.978, 10.385], [9.566, 4.822, 11.244], [8.721, 6.224, 11.454], [2.038, 7.496, 11.38], [1.123, 1.05, 10.618], [10.331, 5.324, 7.78], [5.468, 3.385, 11.095], [0.408, 5.015, 10.297], [8.769, 2.652, 9.538], [6.827, 4.935, 12.779], [3.7, 4.014, 6.101], [5.599, 8.475, 9.321], [2.902, 1.101, 15.104], [1.878, 7.307, 23.135], [5.376, 0.624, 24.662], [0.128, 0.937, 22.836], [5.375, 3.431, 24.6], [1.893, 4.831, 20.619], [8.879, 2.057, 23.13], [5.588, 1.17, 19.135], [0.077, 10.376, 19.014], [1.876, 0.624, 24.657], [3.64, 3.656, 20.442], [3.649, 2.066, 19.049], [5.379, 8.684, 24.608], [5.379, 7.308, 23.139], [3.64, 7.596, 18.967], [2.076, 10.065, 20.504], [3.629, 9.972, 24.234], [1.9, 7.536, 20.97], [0.13, 9.974, 24.232], [10.389, 2.696, 15.32], [3.627, 0.938, 22.842], [8.878, 5.871, 24.66], [5.373, 5.87, 24.662], [7.132, 8.716, 22.657], [1.776, 1.094, 19.236], [0.128, 6.19, 22.84], [8.895, 1.016, 19.25], [1.738, 6.632, 17.048], [1.876, 5.87, 24.655], [3.627, 6.191, 22.84], [1.874, 3.431, 24.595], [7.127, 6.192, 22.847], [8.863, 6.595, 17.229], [3.621, 3.46, 22.645], [0.125, 4.72, 24.224], [8.872, 10.085, 20.812], [0.127, 8.711, 22.654], [0.032, 5.053, 18.827], [0.143, 3.738, 20.531], [3.624, 4.721, 24.226], [5.376, 2.056, 23.133], [8.906, 2.322, 20.926], [5.403, 7.549, 20.967], [7.129, 9.974, 24.238], [5.438, 2.323, 20.942], [1.876, 2.056, 23.126], [7.124, 8.999, 20.555], [1.881, 8.682, 24.604], [8.876, 3.432, 24.599], [0.123, 3.462, 22.641], [1.871, 6.316, 19.157], [5.372, 6.232, 19.099], [0.14, 8.985, 20.54], [9.566, 8.763, 15.772], [7.126, 3.465, 22.647], [7.128, 0.942, 22.848], [8.879, 8.683, 24.612], [9.017, 1.26, 17.19], [5.354, 4.813, 20.631], [7.126, 4.721, 24.231], [7.153, 3.759, 20.541], [3.655, 8.75, 20.594], [8.832, 7.608, 20.984], [8.882, 0.625, 24.659], [8.9, 6.368, 19.325], [1.847, 2.316, 20.959], [5.349, 0.535, 17.244], [10.112, 5.288, 15.309], [0.18, 2.438, 18.921], [3.636, 8.714, 22.652], [1.479, 2.393, 12.945], [8.879, 7.31, 23.14], [2.19, 0.072, 17.468], [3.793, 10.355, 16.32], [0.564, 4.058, 13.991], [2.546, 4.113, 14.739], [3.388, 2.544, 13.828], [3.623, 5.048, 18.79], [9.136, 3.772, 17.037], [7.253, 10.307, 18.915], [3.736, 6.315, 15.611], [0.143, 7.597, 19.116], [7.096, 8.407, 16.743], [5.191, 10.078, 20.343], [5.638, 6.469, 17.066], [7.202, 2.442, 18.951], [8.922, 4.865, 20.788], [1.652, 7.578, 14.402], [4.802, 9.432, 12.568], [0.04, 7.063, 16.061], [7.11, 7.685, 19.02], [6.66, 7.556, 12.413], [0.202, 0.42, 15.8], [7.233, 5.112, 18.942]]}, "structure_after_r2SCAN": {"cell_angstrom": [10.5, 10.5, 30.0], "elements": "O O O O O Si O Si O O O O Si O Si O Si O Si O O O O Si O Si Si Si O Si O O O Si O Si Si O Si Si O O Si O O Si O Si O O O O O O O Si Si O O O O Si O O O O O O Si O O Si O Hf O O O O Hf Hf O O Hf O O Hf O O Hf O Hf O O O O O Hf O Hf O O O O O O O Hf O O O Hf Hf Hf O O Hf O Hf Hf O O O Hf Hf Hf O O O O O O Hf Hf Hf O O Hf O O O O O O Hf O Sn Sn O Sn O Ac O Ac O Ac O O O O O O Sn O O Ac O", "tags": "0001011101010110011000000001011011100000001011011100110001011111101111011222212112112211212122221211222212212112211212122211112221121112111112121111111111111111111111", "positions_angstrom": [[1.98, 3.914, 8.098], [7.871, 2.614, 8.215], [5.545, 5.747, 6.719], [4.518, 7.674, 10.146], [4.013, 0.08, 6.139], [1.031, 1.021, 12.186], [3.74, 5.267, 10.507], [2.1, 6.862, 12.953], [9.98, 6.447, 5.338], [9.96, 0.809, 12.645], [4.756, 4.007, 8.487], [5.393, 3.271, 13.795], [0.583, 4.335, 8.827], [6.525, 9.296, 10.386], [3.61, 10.363, 12.06], [0.914, 9.46, 9.077], [7.845, 2.907, 6.6], [1.212, 5.576, 12.785], [2.03, 0.008, 9.644], [8.814, 4.104, 6.079], [8.344, 1.584, 5.765], [6.611, 7.559, 8.397], [1.002, 4.284, 5.684], [5.262, 9.753, 6.755], [1.362, 9.98, 6.563], [8.335, 0.04, 6.287], [10.143, 5.045, 6.178], [8.408, 1.03, 12.05], [5.351, 8.254, 6.132], [7.206, 6.118, 11.65], [8.585, 1.307, 10.453], [2.798, 0.661, 8.391], [9.83, 3.86, 12.525], [6.428, 9.13, 11.984], [2.055, 10.333, 12.769], [9.176, 7.733, 5.976], [5.084, 4.227, 6.918], [10.095, 8.07, 7.273], [2.203, 3.553, 6.509], [0.196, 9.522, 7.628], [6.27, 3.27, 6.35], [4.989, 9.603, 8.342], [6.38, 3.411, 12.516], [9.394, 0.018, 7.542], [7.518, 2.248, 12.652], [5.133, 4.549, 10.024], [2.123, 1.965, 6.204], [3.626, 6.768, 11.128], [7.583, 10.169, 12.502], [6.302, 5.7, 10.33], [6.756, 10.362, 6.627], [8.835, 9.25, 5.358], [5.012, 8.575, 15.593], [4.121, 1.37, 12.185], [10.26, 2.956, 9.0], [2.582, 0.539, 6.792], [6.294, 7.138, 6.849], [3.235, 9.935, 10.548], [7.734, 7.048, 6.168], [3.801, 6.556, 12.808], [8.468, 3.958, 10.411], [9.637, 4.801, 11.246], [8.813, 6.212, 11.434], [2.174, 7.496, 11.411], [1.195, 1.044, 10.584], [10.331, 5.324, 7.78], [5.593, 3.369, 11.059], [0.457, 5.019, 10.282], [8.78, 2.643, 9.533], [6.94, 4.935, 12.735], [3.7, 4.014, 6.101], [5.637, 8.498, 9.315], [3.307, 1.027, 14.991], [2.348, 7.093, 22.979], [5.845, 0.41, 24.507], [0.597, 0.723, 22.68], [5.844, 3.217, 24.445], [2.338, 4.608, 20.464], [9.348, 1.842, 22.974], [6.047, 0.971, 18.995], [0.548, 10.164, 18.831], [2.345, 0.41, 24.502], [4.088, 3.456, 20.28], [4.116, 1.869, 18.905], [5.849, 8.47, 24.453], [5.848, 7.094, 22.984], [4.074, 7.385, 18.808], [2.534, 9.848, 20.348], [4.098, 9.758, 24.078], [2.362, 7.313, 20.822], [0.599, 9.76, 24.076], [10.685, 2.552, 15.192], [4.097, 0.724, 22.687], [9.348, 5.657, 24.504], [5.842, 5.656, 24.507], [7.601, 8.502, 22.502], [2.24, 0.891, 19.094], [0.597, 5.976, 22.685], [9.367, 0.807, 19.094], [2.1, 6.449, 16.935], [2.346, 5.656, 24.5], [4.097, 5.977, 22.684], [2.344, 3.217, 24.44], [7.596, 5.978, 22.692], [9.255, 6.485, 17.155], [4.09, 3.246, 22.49], [0.594, 4.506, 24.069], [9.34, 9.868, 20.646], [0.597, 8.497, 22.499], [0.447, 4.847, 18.701], [0.579, 3.524, 20.362], [4.093, 4.507, 24.071], [5.846, 1.842, 22.978], [9.373, 2.107, 20.779], [5.842, 7.333, 20.83], [7.598, 9.76, 24.083], [5.914, 2.092, 20.802], [2.346, 1.842, 22.971], [7.576, 8.791, 20.416], [2.35, 8.468, 24.448], [9.346, 3.218, 24.443], [0.592, 3.248, 22.486], [2.311, 6.098, 19.007], [5.826, 6.03, 18.95], [0.608, 8.783, 20.381], [9.922, 8.644, 15.688], [7.595, 3.251, 22.492], [7.597, 0.727, 22.693], [9.349, 8.469, 24.456], [9.372, 1.044, 17.062], [5.803, 4.587, 20.485], [7.595, 4.507, 24.076], [7.606, 3.55, 20.397], [4.106, 8.528, 20.437], [9.294, 7.402, 20.85], [9.352, 0.411, 24.504], [9.34, 6.167, 19.198], [2.308, 2.098, 20.812], [5.844, 0.408, 17.068], [10.377, 5.188, 15.239], [0.639, 2.211, 18.765], [4.106, 8.5, 22.497], [1.651, 2.379, 12.837], [9.348, 7.096, 22.984], [2.717, -0.109, 17.346], [4.271, 10.276, 16.139], [0.772, 3.989, 13.906], [2.762, 4.082, 14.581], [3.579, 2.507, 13.715], [4.068, 4.836, 18.641], [9.364, 3.581, 16.879], [7.697, 10.098, 18.782], [4.118, 6.224, 15.534], [0.593, 7.397, 18.98], [7.517, 8.391, 16.678], [5.631, 9.852, 20.161], [6.045, 6.332, 16.963], [7.655, 2.238, 18.812], [9.362, 4.656, 20.674], [1.878, 7.538, 14.409], [4.893, 9.433, 12.526], [0.389, 6.936, 15.988], [7.541, 7.47, 18.924], [6.747, 7.558, 12.313], [0.644, 0.261, 15.744], [7.679, 4.894, 18.798]]}, "run_times": ["melt and quench of 2 cells with the learned potential PET-MAD, 64 runs (166 atoms): 2,729 to 7,114 s each on 4 vCPUs (AMD EPYC, Intel Xeon).", "r²SCAN relaxation, 127 runs (166 atoms): 375 to 3,554 s each on 16 vCPUs (AMD EPYC, Intel Xeon).", "HSE06 single point, 3 runs (166 atoms): 745 to 1,917 s each on 16 vCPUs (AMD EPYC, Intel Xeon)."]}